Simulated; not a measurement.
{"formula": "Ba2Bi2S5", "space_group": "C2/m", "property": "band gap", "method": {"name": "HSE06, without phonons or spin–orbit coupling, but for the values that name the coupling", "program": "dft", "known_error": "In our tests on 56 compounds of Tl, Pb or Bi, HSE06 without spin–orbit coupling missed the measured gap by 0.5 eV on average, and was usually too wide."}, "notes": ["The change that spin–orbit coupling makes to the gap is from HSE06 made self-consistent with it.", "In our tests on 16 gaps under 4 eV, HSE06 with the coupling was 0.2 eV narrower than measured on average, and it can be 1 eV narrower in an ionic crystal.", "Coordinates of k are in the reciprocal axes of the conventional cell."], "values": {"band_gap_eV": 1.97, "gap_type": "indirect", "valence_top_at": "zone-boundary point k = (0.5, 0.5, −0.5)", "conduction_bottom_at": "zone-boundary point k = (1, 0, −0.5)", "least_direct_gap_eV": 2.07, "least_direct_gap_at": "zone-boundary point k = (1, 0, −0.5)", "band_gap_with_spin_orbit_eV": 1.29, "gap_type_with_spin_orbit": "indirect, but nearly direct", "least_direct_gap_with_spin_orbit_eV": 1.31}, "structure": {"cell": {"a": 14.515, "b": 5.364, "c": 8.436, "beta": 125.01}, "sites": [["Ba", "4i", 0.3808, 0, 0.7336], ["Bi", "4i", 0.1113, 0, 0.8082], ["S", "2a", 0, 0, 0], ["S", "4i", 0.122, 0, 0.492], ["S", "4i", 0.3553, 0, 0.0918]], "relaxed_in": "r²SCAN+rVV10", "starting_structure": "a calculated one from the Alexandria database"}, "ground_state": {"method": "r²SCAN+rVV10", "program": "dft", "energy_above_hull_meV_per_atom": 90, "band_gap_eV": 1.65, "band_gap_with_spin_orbit_eV": 1.06, "magnetic_order": "none"}, "run_times": {"this_property": ["HSE06 single point with band energies, 2 runs (9 atoms): 15 s (16 k-points, bands at 3 k-points) and 21 s (45 k-points, bands at 7 k-points) on 16 vCPUs (AMD EPYC).", "HSE06+SOC single point with band energies (9 atoms, 16 k-points, bands at 3 k-points): 79 s on 16 vCPUs (AMD EPYC).", "Together these used 31 vCPU-minutes."]}}